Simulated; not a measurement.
{"formula": "La2Ag2As3", "space_group": "C2/m", "property": "band gap", "method": {"name": "HSE06, without phonons or spin–orbit coupling, but for the values that name the coupling", "program": "dft", "known_error": "In our tests on 80 compounds of Cu or Ag, HSE06 missed the measured gap by 0.35 eV on average, and was usually too narrow."}, "notes": ["HSE06's band edges were sought on its k-mesh, at points where the ground state's bands lie at or near their edges, and where its own levels pointed to a narrower gap. So a place that symmetry doesn't fix is usually taken from those bands, and is only rough.", "The change that spin–orbit coupling makes to the gap is from HSE06 made self-consistent with it.", "Coordinates of k are in the reciprocal axes of the conventional cell."], "structure": {"cell": {"a": 15.846, "b": 4.376, "c": 12.137, "beta": 125.87}, "sites": [["La", "4i", 0.1055, 0, 0.44], ["La", "4i", 0.2394, 0, 0.8383], ["Ag", "4i", 0.0857, 0, 0.1521], ["Ag", "4i", 0.4529, 0, 0.1801], ["As", "4i", 0.1273, 0, 0.9706], ["As", "4i", 0.3347, 0, 0.678], ["As", "4i", 0.4214, 0, 0.3811]], "relaxed_in": "r²SCAN", "starting_structure": "a calculated one from the Alexandria database"}, "values": {"band_gap_eV": 0.36, "gap_type": "indirect", "valence_top_at": "near k = (0.36, 0, 0.11)", "conduction_bottom_at": "zone-boundary point k = (1, 0, 0)", "least_direct_gap_eV": 0.48, "least_direct_gap_at": "near k = (0.36, 0, 0.11)", "band_gap_with_spin_orbit_eV": 0.35, "least_direct_gap_with_spin_orbit_eV": 0.46}, "ground_state": {"method": "r²SCAN", "program": "dft", "energy_above_hull_meV_per_atom": 54, "band_gap_eV": 0.19, "magnetic_order": "none"}, "notes_on_the_results": {"notes": ["At their nearest, the two edges' k-points lie 0.28 Å⁻¹ apart."]}, "run_times": {"this_property": ["HSE06 single point with band energies, 9 runs (14 atoms): from 29 s (24 k-points, bands at 7 k-points) to 73 s (54 k-points, bands at 10 k-points) on 16 vCPUs, summing to 8.1 min.", "r²SCAN+SOC single point with band energies (14 atoms, 40 k-points, with a search for the band edges over many further k-points): 36 s on 16 vCPUs (AMD EPYC).", "HSE06+SOC single point with band energies, 3 runs (14 atoms, 24 k-points): from 4.5 min (bands at 1 k-point) to 6.2 min (bands at 9 k-points) on 32 vCPUs (Intel Xeon), summing to 16 min.", "Together these used 11 vCPU-hours."]}}